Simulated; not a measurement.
{"formula": "BaPd2InSb", "space_group": "P4/nmm", "property": "Bader charges", "method": {"name": "r²SCAN+rVV10, with Bader's analysis of the density", "program": "our DFT code", "known_error": "In our tests on over 100 crystals, our DFT code's and VASP's mean charges of an element differed by 0.01 e in the median, and by about 0.3 e at most, in perchlorates, where our DFT code's match a calculation with all the electrons."}, "notes": ["A Bader charge is not an oxidation state: in a salt it's usually smaller, and in an alloy it also counts how the atoms share the space.", "Our own script averages the atoms' charges, and gives any maximum of the density on a bond between two like atoms of a non-metal or metalloid to those atoms.", "Electrons between the atoms, as in an electride, count as an atom's unless the density has a maximum there.", "The values leave out spin–orbit coupling."], "values": {"mean_charges_e": {"Ba": 1.28, "Pd": -0.76, "In": 0.27, "Sb": -0.03}, "mean_basin_volumes_Å3": {"Ba": 26.2, "Pd": 23.7, "In": 22.4, "Sb": 25.7}}, "structure": {"origin_choice": 2, "cell": {"a": 4.849, "c": 10.352}, "sites": [["Ba", "2c", 0.25, 0.25, 0.2449], ["Pd", "2a", 0.75, 0.25, 0], ["Pd", "2c", 0.25, 0.25, 0.6193], ["In", "2c", 0.25, 0.25, 0.883], ["Sb", "2b", 0.75, 0.25, 0.5]], "relaxed_in": "r²SCAN+rVV10", "starting_structure": "a calculated one from the Open Quantum Materials Database"}, "ground_state": {"method": "r²SCAN+rVV10", "program": "our DFT code", "energy_above_hull_meV_per_atom": 115, "magnetic_order": "none"}, "run_times": {"this_property": ["Our DFT code, r²SCAN+rVV10 single point with Bader charges (10 atoms, 384 k-points): 63 s on 4 vCPUs (Intel Xeon)."]}}